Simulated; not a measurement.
{"formula": "Li4TlBiO6", "space_group": "C2", "property": "refractive index and optical absorption", "method": {"name": "r²SCAN by independent particles, moved to HSE06's gap, without excitons, local fields, phonons or spin–orbit coupling", "program": "dft", "known_error": "In our tests on 54 crystals with direct gaps over 1.2 eV, it missed the refractive index measured below the gap by 3% on average, while Abbe numbers were about a quarter too high, and absorption near the edge was often only half the measured."}, "notes": ["If p, d or f levels of Tl and Bi form a band edge, spin–orbit coupling mixes them, which can brighten a weak or forbidden transition, though not one that parity forbids, and can shrink the spread between polarisations.", "The onsets share the error of HSE06's gap. In our tests on 150 semiconductors to which it gave 1 to 4 eV, HSE06 missed the measured gap by 0.3 eV on average, and was up to about 1 eV too narrow in ionic ones.", "The remaining notes are on the crystal's structure and ground state.", "The gap in r²SCAN is typically 20 to 30% too narrow, by our tests."], "values": {"refractive_index_at_long_wavelengths": 2.04, "electronic_permittivity": 4.18, "refractive_index_at_589_nm": 2.12, "refractive_index_at_589_nm_by_polarisation": {"at 43° from c": 2.1, "along b": 2.13, "at 24° from a": 2.13}, "birefringence_at_long_wavelengths": 0.032, "birefringence_at_589_nm": 0.029, "abbe_number": 17, "onset_of_direct_absorption_at_1_per_μm_eV": 3.25, "onset_above_band_gap_eV": 0.48, "onset_of_direct_absorption_at_10_per_μm_eV": 3.76, "direct_absorption_at_589_nm_per_μm": 0, "efficiency_of_an_ideal_solar_cell_0.5_μm_thick_by_direct_absorption_percent": 2.4}, "structure": {"cell": {"a": 5.481, "b": 9.543, "c": 5.304, "beta": 109.8}, "sites": [["Li", "2a", 0, 0, 0], ["Li", "2a", 0, 0.3055, 0], ["Li", "2a", 0, 0.6429, 0], ["Li", "2b", 0, 0.1548, 0.5], ["Tl", "2b", 0, 0.8228, 0.5], ["Bi", "2b", 0, 0.4894, 0.5], ["O", "4c", 0.238, 0.4951, 0.2626], ["O", "4c", 0.2335, 0.3332, 0.7471], ["O", "4c", 0.2388, 0.6464, 0.7502]], "relaxed_in": "r²SCAN", "starting_structure": "a calculated one from the Open Quantum Materials Database"}, "ground_state": {"method": "r²SCAN", "program": "dft", "energy_above_hull_meV_per_atom": 19, "magnetic_order": "none"}, "notes_on_the_results": {"notes": ["Every transition is moved up by 0.91 eV, which makes the least direct gap 2.96 eV, as in HSE06. The band gap in HSE06 is 2.77 eV, and without phonons nothing is absorbed between the two.", "The transition across r²SCAN's least direct gap, at Γ, is weak: its Kane energy 2|p|²/m is 0.10 eV, as a mean over polarisations. That is summed over the 2 transitions within about 0.03 eV of the lowest. The first transition at that point whose mean Kane energy is 1 eV or more lies 0.26 eV higher.", "Some polarisation reaches 1 per μm at 3.22 eV, and at 3.49 eV all of them do, a spread of 0.26 eV. The first polarisation lies at 35° from c and the last at 4° from a, 79° apart.", "Up to 10 eV, the mean ε₂, smoothed by 0.1 eV, has peaks of 2.6 at 4.3 eV, 3.1 at 6.2 eV, 5.3 at 7.6 eV and 5.4 at 9.1 eV.", "Sunlight (AM1.5G) offers 3.3 mA/cm² above the band gap of 2.77 eV, of which a film 500 nm thick on a mirror, with no reflection at its front, absorbs 1.1 by direct transitions. With only the radiative loss of a perfect absorber with that gap, a film's efficiency would be 2.4%."]}, "run_times": {"this_property": ["HSE06 single point with band energies (12 atoms, 80 k-points, bands at 5 k-points): 34 s on 16 vCPUs (Intel Xeon).", "r²SCAN single point with independent-particle optics (12 atoms, 135 k-points, 70 bands, k·p interpolation between the k-points): 82 s on 4 vCPUs (Intel Xeon).", "r²SCAN single point with independent-particle optics (12 atoms, 135 k-points, 1 k-point for the optics, 17 empty bands): 38 s on 4 vCPUs (Intel Xeon).", "Together these used 17 vCPU-minutes."]}}